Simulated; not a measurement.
{"formula": "AgMgAlCl6", "space_group": "P-31c", "property": "electric field gradients and quadrupole couplings", "method": {"name": "r²SCAN", "program": "dft", "known_error": "In our tests on 74 crystals, 83 quadrupole couplings of various elements lay typically 10% from the measured ones, and within 25% four times in five, though small ones can be far off."}, "notes": ["The gradients are for atoms at rest. Vzz is the tensor's principal value of largest size. A coupling is the size of eQVzz/h, for the isotope's tabulated quadrupole moment Q (Stone, IAEA, INDC(NDS)-0833, 2021).", "The remaining notes are on the crystal's structure and ground state.", "r²SCAN puts Cu's and Ag's filled d levels too high, so such a compound's gap is typically 1 to 2 eV too narrow, and can close."], "caution": "Some of these results are doubtful; see the notes after them.", "values": {"sites": {"Ag": {"Vzz_1e21_V_per_m2": -1.5, "asymmetry": 0.0}, "Mg": {"Vzz_1e21_V_per_m2": 0.27, "asymmetry": 0.0, "isotope": "25Mg", "quadrupole_coupling_size_MHz": 1.3, "highest_NQR_line_MHz": 0.391}, "Al": {"Vzz_1e21_V_per_m2": 0.016, "asymmetry": 0.0, "isotope": "27Al", "quadrupole_coupling_size_MHz": 0.058, "highest_NQR_line_MHz": 0.017}, "Cl": {"Vzz_1e21_V_per_m2": -10.3, "asymmetry": 0.9, "Vzz_axis": "at 87° to its shortest bond (to Al)", "isotope": "35Cl", "quadrupole_coupling_size_MHz": 20.3, "highest_NQR_line_MHz": 11.4}}}, "structure": {"cell": {"a": 6.235, "c": 11.877}, "sites": [["Ag", "2b", 0, 0, 0], ["Mg", "2c", "1/3", "2/3", 0.25], ["Al", "2d", "2/3", "1/3", 0.25], ["Cl", "12i", 0.0191, 0.37, 0.6363]], "relaxed_in": "r²SCAN", "starting_structure": "a calculated one from the Alexandria database"}, "ground_state": {"method": "r²SCAN", "program": "dft", "energy_above_hull_meV_per_atom": 29, "magnetic_order": "none"}, "notes_on_the_results": {"notes": ["By Löwdin's projections, Cl's p orbital along the axis of Vzz holds 1.95 electrons, and the two across it 1.81 each on average. These counts move charge from anions to cations, so they compare only between sites with like neighbours, and to about 0.03 electron. In our tests an imbalance of under 0.2 electron followed the gradient poorly.", "Where the asymmetry is near 1, Vzz's sign and axis say little."]}, "run_times": {"this_property": ["r²SCAN single point with electric field gradients (18 atoms, 144 k-points): 22 s on 4 vCPUs (Intel Xeon).", "r²SCAN single point (18 atoms, 144 k-points): 34 s on 4 vCPUs (Intel Xeon).", "Together these used 3.7 vCPU-minutes."]}}